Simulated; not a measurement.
{"formula": "TlNbO4", "space_group": "P2/c", "property": "band gap", "method": {"name": "HSE06, without phonons or spin–orbit coupling, but for the values that name the coupling", "program": "dft", "known_error": "In our tests on 25 oxides of early transition metals to which it gave 2 to 4 eV, HSE06 missed the measured gap, mostly an edge of absorption, by 0.4 eV on average, and was usually too wide."}, "notes": ["HSE06's band edges were sought on its k-mesh, at points where the ground state's bands lie at or near their edges, and where its own levels pointed to a narrower gap. So a place that symmetry doesn't fix is usually taken from those bands, and is only rough.", "The change that spin–orbit coupling makes to the gap is from HSE06 made self-consistent with it.", "Coordinates of k are in the reciprocal axes of the conventional cell."], "values": {"band_gap_eV": 3.56, "gap_type": "indirect", "valence_top_at": "near k = (0.04, 0.27, 0.26)", "conduction_bottom_at": "near k = (0.17, 0, −0.5)", "least_direct_gap_eV": 3.68, "least_direct_gap_at": "near k = (0.03, 0.01, 0.34)", "band_gap_with_spin_orbit_eV": 3.56, "least_direct_gap_with_spin_orbit_eV": 3.68}, "structure": {"cell": {"a": 4.999, "b": 5.9, "c": 5.222, "beta": 91.75}, "sites": [["Tl", "2e", 0, 0.1944, 0.25], ["Nb", "2f", 0.5, 0.6789, 0.25], ["O", "4g", 0.2468, 0.1205, 0.6049], ["O", "4g", 0.2915, 0.4041, 0.0533]], "relaxed_in": "r²SCAN", "starting_structure": "a calculated one, made by putting other elements into a structure from the Materials Project or the Crystallography Open Database and relaxing it with the learned potential PET-OMat"}, "ground_state": {"method": "r²SCAN", "program": "dft", "energy_above_hull_meV_per_atom": 0, "band_gap_eV": 2.62, "band_gap_with_spin_orbit_eV": 2.62, "magnetic_order": "none"}, "run_times": {"this_property": ["HSE06 single point with band energies, 2 runs (12 atoms): 7 s (36 k-points, bands at 4 k-points) and 10 s (60 k-points, bands at 11 k-points) on 16 vCPUs.", "HSE06+SOC single point with band energies (12 atoms, 36 k-points, bands at 4 k-points): 47 s on 16 vCPUs (AMD EPYC).", "Together these used 17 vCPU-minutes."]}}